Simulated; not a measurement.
{"formula": "PdF4", "space_group": "P2/c", "property": "electric field gradients and quadrupole couplings", "method": {"name": "r²SCAN+rVV10", "program": "dft", "known_error": "In our tests on 74 crystals, 83 quadrupole couplings of various elements lay typically 10% from the measured ones, and within 25% four times in five, though small ones can be far off."}, "notes": ["The gradients are for atoms at rest. Vzz is the tensor's principal value of largest size. A site's number counts its element's sites in the structure's order.", "The remaining notes are on the crystal's structure and ground state.", "In our tests on compounds of Rh, Ir, Pd, Pt or Au with oxygen or a halogen, the gap in r²SCAN+rVV10 was typically 30 to 50% narrower than HSE06's, which may itself be too wide."], "caution": "The crystal's structure or ground state is in some doubt; see the notes after the results.", "values": {"sites": {"Pd": {"Vzz_1e21_V_per_m2": null}, "F1": {"Vzz_1e21_V_per_m2": -18.4, "asymmetry": 0.72, "Vzz_axis": "at 89° to its shortest bond (to Pd)"}, "F2": {"Vzz_1e21_V_per_m2": 33.6, "asymmetry": 0.02, "Vzz_axis": "towards a neighbouring Pd"}}}, "structure": {"cell": {"a": 4.567, "b": 5.453, "c": 5.254, "beta": 92.02}, "sites": [["Pd", "2e", 0, 0.1366, 0.25], ["F", "4g", 0.2324, 0.1222, 0.5679], ["F", "4g", 0.2369, 0.3652, 0.0996]], "relaxed_in": "r²SCAN+rVV10", "starting_structure": "a calculated one from the Alexandria database"}, "ground_state": {"method": "r²SCAN+rVV10", "program": "dft", "energy_above_hull_meV_per_atom": 60, "magnetic_order": "none"}, "notes_on_the_results": {"notes": ["In 10²¹ V/m², Vzz comes out as −6.64 (asymmetry 0.70) at Pd. That isn't given as a value, since it's what is left of large parts that cancel, on which our codes have disagreed.", "By Löwdin's projections, F1's p orbital along the axis of Vzz holds 1.99 electrons, and the two across it 1.74 each on average; F2's p orbital along the axis of Vzz holds 1.47 electrons, and the two across it 1.98 each on average. These counts move charge from anions to cations, so they compare only between sites with like neighbours, and to about 0.03 electron. In our tests such counts followed large changes of a gradient, but not always those of about 10%.", "The remaining notes are on the crystal's structure and ground state.", "The crystal lies 60 meV per atom above another structure of this formula, one from the Materials Project in space group I4_1md."]}, "run_times": {"this_property": ["r²SCAN+rVV10 single point with electric field gradients (10 atoms, 280 k-points): 17 s on 4 vCPUs (Intel Xeon).", "r²SCAN+rVV10 single point (10 atoms, 280 k-points): 31 s on 4 vCPUs (Intel Xeon).", "Together these used 3.2 vCPU-minutes."]}}